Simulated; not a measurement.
{"formula": "LaIrPH", "space_group": "P4/nmm", "property": "orbital make-up of the electronic states", "method": {"name": "r²SCAN, with Löwdin's projections of the states", "program": "our DFT code", "known_error": "In our tests on 61 crystals, our DFT code and VASP agreed within 0.05 eV on a centre and 1 point on a share nine times in ten, but another choice of orbitals often changes a share by 10 to 60% of itself, and typically moves a centre by 0.1 eV, or by 0.3 for an early metal's d and 0.7 for a metal's p."}, "notes": ["Our DFT code projects the states on free atoms' orbitals, made orthogonal by Löwdin's method, and our own script averages over energy, so counts and shares are approximate.", "A shell's centre is the mean energy of the middle 80% of its filled states, over all its element's atoms, and its marks are the means around their 10% and 90% points. Its count includes its share of the bonds, so a formally empty shell has one too.", "Energies are from the Fermi level, and states are counted down to −12 eV, or −17 for La 5d and P 3p. A shell may have gaps between its marks, so its centre is a mean and needn't be a level. Weight in a distant band can pull a mark far out, and the centre too.", "Densities of states are of both spins, and are converged to about 5%, except beside narrow peaks and in dips. Those at the Fermi level are averaged over about 0.1 eV, so beside a steep edge they take in its tail.", "The rest of the states lies in shells that aren't named, such as most elements' outer s, or in no orbital, as between the atoms. Most metals' empty p shells aren't projected on, so their neighbours' counts and shares take in part of that weight.", "The d shell of La is wide enough to take in part of the neighbours' states, so its weight in the filled states and at the Fermi level can be too high.", "The f shell of La is empty in the free atom, so its count is mixed in from other states, and its weight in the filled states and at the Fermi level depends much on the projection.", "These states are calculated without spin–orbit coupling, which would split Ir 5d."], "values": {"filled_shells": {"La 5d": {"electrons_per_atom": 2.1, "centre_eV": -3.4, "lower_mark_eV": -7.7, "upper_mark_eV": -0.6}, "La 4f": {"electrons_per_atom": 0.2, "centre_eV": -2.19, "lower_mark_eV": -5.1, "upper_mark_eV": -0.3}, "Ir 5d": {"electrons_per_atom": 7.7, "centre_eV": -4.17, "lower_mark_eV": -6.8, "upper_mark_eV": -1.8}, "P 3p": {"electrons_per_atom": 3.4, "centre_eV": -5.23, "lower_mark_eV": -7.5, "upper_mark_eV": -1.7}, "H 1s": {"electrons_per_atom": 1.2, "centre_eV": -4.3, "lower_mark_eV": -5.1, "upper_mark_eV": -3.3}}, "states_at_the_fermi_level_per_eV_per_atom": 0.2, "mean_states_per_eV_per_atom_in_ranges_from_the_fermi_level": {"−1.5 to 0 eV": 0.3, "−0.3 to 0 eV": 0.17, "0 to 0.3 eV": 0.31, "0 to 1.5 eV": 0.51}, "shares_at_the_fermi_level_percent": {"La 5d": 37, "Ir 5d": 26, "P 3p": 22, "La 4f": 8, "H 1s": 1, "the rest": 7}, "states_at_the_fermi_level_per_eV_per_atom_of_its_element": {"La 5d": 0.29, "La 4f": 0.06, "Ir 5d": 0.21, "P 3p": 0.18, "H 1s": 0.01}}, "structure": {"origin_choice": 2, "cell": {"a": 3.953, "c": 8.416}, "sites": [["La", "2c", 0.25, 0.25, 0.3205], ["Ir", "2a", 0.75, 0.25, 0], ["P", "2c", 0.25, 0.25, 0.8403], ["H", "2b", 0.75, 0.25, 0.5]], "relaxed_in": "r²SCAN", "starting_structure": "a calculated one, made by putting other elements into a structure from the Materials Project or the Crystallography Open Database and relaxing it with the learned potential PET-OMat"}, "ground_state": {"method": "r²SCAN", "program": "our DFT code", "energy_above_hull_meV_per_atom": 57, "magnetic_order": "none"}, "notes_on_the_results": {"notes": ["Within 1.5 eV of the Fermi level the density of states, per eV and atom and averaged over about 0.1 eV, is highest (0.87) at +1.45 eV. Within 1.5 eV of the Fermi level it is lowest (0.16) at −0.15 eV."]}, "run_times": {"this_property": ["Our DFT code, r²SCAN single point with density of states (8 atoms, 405 k-points, 2,312-point k-mesh for the density of states): 19 s on 16 vCPUs (Intel Xeon)."]}}